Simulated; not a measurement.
{"formula": "Ta3MnGa2C2", "space_group": "P3m1", "property": "optical response and colour of a metal", "method": {"name": "r²SCAN", "program": "dft", "known_error": "In our tests on 21 metals, its reflectance near 633 nm missed the measured one by 4 percentage points in the median, but by 19 to 28 in copper, TiN and AuAl₂, and in an earlier test by 38 in VN."}, "notes": ["The spectrum is that of independent particles, without local fields or spin–orbit coupling. The free electrons' damping isn't calculated, but taken as 0.1 eV. The transitions between bands are smeared by 0.1 eV, and their lifetimes, which would smooth peaks and dips, are left out.", "A reflectance is a flat surface's at normal incidence, and the colour is that of its mirror reflection in daylight. They and ε are means over polarisations. The film is free-standing and has that mean ε, and the sunlight is AM1.5G. The sphere is far smaller than the wavelength, and a value for a range is a mean over photon energy.", "These are the figures of the magnetic order that is given, and can change much with that order. The plasma energy and colour can be far off if the moments are false.", "The lowest plasmon is taken as the first energy at which ε₁ rises through zero with an ε₂ under 2, or under 5 if that zero is sharp. The strongest peak of energy loss can lie far higher. Over 8 eV ε₁ often grazes zero, so the plasmon can be many eV wide, and another zero could have counted. Its energy hasn't been tested against measurement.", "The remaining notes are on the crystal's structure and ground state.", "r²SCAN can give a metal moments that are too large, or that the real one lacks, and can choose the wrong order."], "caution": "The crystal's structure or ground state is in some doubt; see the notes after the results.", "structure": {"cell": {"a": 3.097, "c": 13.183}, "sites": [["Ta", "1a", 0, 0, 0], ["Ta", "1a", 0, 0, 0.3293], ["Ta", "1b", "1/3", "2/3", 0.5167], ["Mn", "1b", "1/3", "2/3", 0.8294], ["Ga", "1a", 0, 0, 0.6805], ["Ga", "1b", "1/3", "2/3", 0.1651], ["C", "1c", "2/3", "1/3", 0.423], ["C", "1c", "2/3", "1/3", 0.9107]], "relaxed_in": "r²SCAN", "starting_structure": "a calculated one from the Open Quantum Materials Database"}, "values": {"unscreened_plasma_energy_of_free_electrons_eV": 3.79, "least_unscreened_plasma_energy_over_polarisations_eV": 2.39, "polarisation_of_plasmon_and_onset": "across c", "lowest_plasmon_eV": 21.06, "interband_onset_eV": null, "reflectance_percent": {"450 nm": 48, "550 nm": 47, "633 nm": 50, "650 nm": 50}, "permittivity_at_633_nm": {"ε1": 5.1, "ε2": 20}, "interband_ε2": {"0.5 eV": 42, "0.75 eV": 36, "1 eV": 32, "1.25 eV": 27, "1.5 eV": 23, "2 eV": 20, "3 eV": 17, "5 eV": 12}, "colour_CIELAB": {"L*": 75, "a*": 3, "b*": 1, "C*": 3}, "sunlight_absorbed_by_an_opaque_piece_percent": 46, "daylight_through_a_10_nm_film_percent": 25, "width_of_hyperbolic_range_eV": 0.0, "absorption_of_a_small_sphere_in_water_um2_per_um3": {"400 to 700 nm": 12, "700 to 1350 nm": 5.1}, "mean_interband_ε2_from_800_to_2500_nm": 32}, "ground_state": {"method": "r²SCAN", "program": "dft", "energy_above_hull_meV_per_atom": 90, "magnetic_order": "ferromagnetic", "kind_of_order_is_decided_in_this_method": false}, "notes_on_the_results": {"notes": ["The free electrons' plasma energy is 3.79 eV (4.3 across c and 2.4 along c). The plasmon is given for light polarised across c, where the crystal conducts best. That polarisation's ε₁ first rises through zero at 0.93 eV, but with an ε₂ of 35 that is too damped to count as a plasmon. The lowest zero that is sharp, or has little loss, is the plasmon at 21.06 eV.", "For light polarised across c, the ε₂ of the transitions between bands is already over 1 at 0.3 eV, the lowest energy that is looked at, so no onset is given. A clear window, in which it stays under 1 just above the plasmon, is looked for only where the plasmon lies under 5 eV.", "At 633 nm, depending on the polarisation, it reflects 51% across c and 48% along c, a contrast of 2 points by the unrounded values.", "The absorption of a small sphere of it in water has no strong, clear peak between 0.5 and 5 eV, but rises to 39 μm² per μm³ by 5 eV. The sphere's plasmon needs ε₁ near −3.5 and a small ε₂.", "From 0.34 eV to 0.92 eV, ε₁ is negative for one polarisation and positive for another, and that is the widest of several such stretches. But to count as hyperbolic it has to be larger in size than ε₂ in both, and no such range is 0.05 eV wide. Within that stretch it comes nearest at 0.48 eV, where ε is −38 + 61i across c and 22 + 41i along c.", "The remaining notes are on the crystal's structure and ground state.", "The magnetic order is undecided, since the lowest states are too close to rank with confidence."]}, "run_times": {"this_property": ["r²SCAN single point with independent-particle optics (8 atoms, 972 k-points, 102 bands, k·p interpolation between the k-points, spin-polarised): 56 s on 16 vCPUs (AMD EPYC)."]}}